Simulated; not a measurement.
{"formula": "YPt2Sn", "space_group": "P6_3/mmc", "property": "relaxed structure and formation energy", "method": {"name": "r²SCAN", "program": "our DFT code", "known_error": "On alloys and other crystals with few anions or none in our tests, it missed measured formation enthalpies by 0.05 eV per atom and volumes by 1.5% on average."}, "notes": ["A learned potential took the relaxation's first steps, and DFT finished it. No distortion of lower symmetry was looked for, except any that an order of spins or orbitals brings, so the crystal may be unstable against one.", "The values with spin–orbit coupling rest on a further run, with no atom moved. All the others leave it out. In our tests on six compounds, our DFT code and VASP differed by 0.01 eV per atom on average in the coupling's effect on the formation energy.", "The hull is built from a list of measured and predicted phases of these elements, in the same method. Most of those were relaxed by a learned potential and then loosely by DFT, which in a few left the potential's cell as it was.", "In our tests the cohesive energies of 22 transition metals missed by 0.4 eV per atom on average, and a compound carries its elements' errors in proportion.", "The states at the Fermi level are averaged over about 0.1 eV.", "The formation energy is relative to hcp Y (ferromagnetic in r²SCAN, unlike the real metal; the moments lower it by about 40 meV per atom), fcc Pt and grey Sn.", "The relaxed crystal is itself among the listed phases, one from the Materials Project.", "r²SCAN puts grey tin, the reference for Sn, about 0.1 eV per atom too far below white tin, the metal (against the real difference in Mehl et al., arXiv:2010.07168). So a metal's formation energy can be about 0.1 eV too high for each Sn atom, as our fit to measured intermetallics also finds, with a wide scatter. That changes its energy above the hull only where elemental Sn is a competing phase."], "values": {"formation_energy_eV_per_atom": -1.083, "energy_above_hull_meV_per_atom": 0, "cohesive_energy_eV_per_atom": 5.77, "band_gap_eV": 0.0, "states_at_fermi_level_per_eV_per_atom": 0.44, "unenhanced_sommerfeld_coefficient_mJ_per_K2_per_mol_of_atoms": 1.04, "density_g_per_cm3": 12.31, "volume_Å3_per_atom": 20.17, "magnetic_order": "none", "formation_energy_with_spin_orbit_eV_per_atom": -1.052, "band_gap_with_spin_orbit_eV": 0.0, "states_at_fermi_level_with_spin_orbit_per_eV_per_atom": 0.45, "dimensions_of_bonding": 3, "is_polar": false, "nearest_neighbours_Å": {"Pt–Sn": 2.73, "Y–Pt": 3.0}, "neighbours": {"Y": "8 Pt (6 at 3.00 and 2 at 3.08 Å) and 6 Sn at 3.46 Å", "Pt": "3 Sn at 2.73 Å, 4 Pt (1 at 2.94 and 3 at 3.07 Å) and 4 Y (3 at 3.00 and 1 at 3.08 Å)", "Sn": "6 Pt at 2.73 Å and 6 Y at 3.46 Å"}, "lowest_mixture_of_other_formulas": [{"formula": "YPt2", "space_group": "Cmcm", "share_of_atoms": 0.375, "formation_energy_eV_per_atom": -1.216, "structure_is_from": "our own calculations"}, {"formula": "YPtSn", "space_group": "P-62m", "share_of_atoms": 0.375, "formation_energy_eV_per_atom": -1.183, "structure_is_by_analogy": true}, {"formula": "PtSn", "space_group": "P6_3/mmc", "share_of_atoms": 0.25, "formation_energy_eV_per_atom": -0.607, "structure_is_from": "the Materials Project"}], "energy_above_that_mixture_meV_per_atom": -32}, "structure": {"cell": {"a": 4.525, "c": 9.096}, "sites": [["Y", "2c", "1/3", "2/3", 0.25], ["Pt", "4f", "1/3", "2/3", 0.5882], ["Sn", "2a", 0, 0, 0]], "relaxed_in": "r²SCAN", "before_relaxation": {"source": "a calculated one from the Materials Project", "space_group": "P6_3/mmc", "cell": {"a": 4.528, "c": 9.103}, "sites": [["Y", "2c", "1/3", "2/3", 0.25], ["Pt", "4f", "1/3", "2/3", 0.5882], ["Sn", "2a", 0, 0, 0]]}}, "notes_on_the_results": {"notes": ["The YPt₂ in the mixture lies 45 meV per atom below a measured form, which is in space group Fd-3m (COD 2310882).", "Learned potentials relaxed some other structures of this formula and put them higher, and DFT didn't calculate them, so one may still be lower. Of those with another symmetry than this one, the nearest are in space groups Pnma and Fm-3m, and are estimated to lie about 70 and 150 meV per atom higher.", "No lower state came from starting with parallel spins."]}, "run_times": {"relaxation_and_ground_state": ["Our DFT code, r²SCAN single point, 5 runs (8 atoms): from 7 s (256 k-points, light settings) to 48 s (256 k-points, spin-polarised, light settings) on 4 vCPUs, summing to 2.0 min.", "Our DFT code, r²SCAN relaxation (8 atoms, 256 k-points, 6 steps): 52 s on 4 vCPUs (Intel Xeon).", "Our DFT code, r²SCAN single point with band energies (8 atoms, 405 k-points, bands at 147 k-points): 33 s on 4 vCPUs (Intel Xeon).", "Our DFT code, r²SCAN single point with density of states (8 atoms, 196 k-points, 1,568-point k-mesh for the density of states): 22 s on 4 vCPUs (AMD EPYC).", "Our DFT code, r²SCAN+SOC single point with density of states (8 atoms, 196 k-points, 1,568-point k-mesh for the density of states): 1.7 min on 16 vCPUs (AMD EPYC).", "Together these used 42 vCPU-minutes."]}}